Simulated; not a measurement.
{"formula": "Sc4PtGa3", "space_group": "Pmm2", "property": "optical response and colour of a metal", "method": {"name": "r²SCAN", "program": "dft", "known_error": "In our tests on 21 metals, its reflectance near 633 nm missed the measured one by 4 percentage points in the median, but by 19 to 28 in copper, TiN and AuAl₂, and in an earlier test by 38 in VN."}, "notes": ["The spectrum is that of independent particles, without local fields or spin–orbit coupling. The free electrons' damping isn't calculated, but taken as 0.1 eV. The transitions between bands are smeared by 0.1 eV, and their lifetimes, which would smooth peaks and dips, are left out.", "A reflectance is a flat surface's at normal incidence, and the colour is that of its mirror reflection in daylight. They and ε are means over polarisations. The film is free-standing and has that mean ε, and the sunlight is AM1.5G. The sphere is far smaller than the wavelength, and a value for a range is a mean over photon energy.", "The lowest plasmon is taken as the first energy at which ε₁ rises through zero with an ε₂ under 2, or under 5 if that zero is sharp. The strongest peak of energy loss can lie far higher. Over 8 eV ε₁ often grazes zero, so the plasmon can be many eV wide, and another zero could have counted. Its energy hasn't been tested against measurement."], "structure": {"cell": {"a": 3.542, "b": 4.175, "c": 10.446}, "sites": [["Sc", "1a", 0, 0, 0], ["Sc", "1b", 0, 0.5, 0.3064], ["Sc", "1c", 0.5, 0, 0.5221], ["Sc", "1d", 0.5, 0.5, 0.7984], ["Pt", "1a", 0, 0, 0.7379], ["Ga", "1b", 0, 0.5, 0.5732], ["Ga", "1c", 0.5, 0, 0.2335], ["Ga", "1d", 0.5, 0.5, 0.0802]], "relaxed_in": "r²SCAN", "starting_structure": "a calculated one from the Open Quantum Materials Database"}, "values": {"unscreened_plasma_energy_of_free_electrons_eV": 3.1, "least_unscreened_plasma_energy_over_polarisations_eV": 1.64, "polarisation_of_plasmon_and_onset": "along a", "lowest_plasmon_eV": 13.94, "interband_onset_eV": null, "reflectance_percent": {"450 nm": 42, "550 nm": 49, "633 nm": 57, "650 nm": 58}, "permittivity_at_633_nm": {"ε1": -4.6, "ε2": 15}, "interband_ε2": {"0.5 eV": 72, "0.75 eV": 46, "1 eV": 34, "1.25 eV": 30, "1.5 eV": 23, "2 eV": 14, "3 eV": 11, "5 eV": 9.4}, "plasmonic_quality_−ε1/ε2_at_633_nm": 0.3, "colour_CIELAB": {"L*": 76, "a*": 4, "b*": 8, "C*": 9}, "sunlight_absorbed_by_an_opaque_piece_percent": 43, "daylight_through_a_10_nm_film_percent": 34, "width_of_hyperbolic_range_eV": 0.0, "absorption_of_a_small_sphere_in_water_um2_per_um3": {"400 to 700 nm": 20, "700 to 1350 nm": 5.3}, "mean_interband_ε2_from_800_to_2500_nm": 38}, "ground_state": {"method": "r²SCAN", "program": "dft", "energy_above_hull_meV_per_atom": 20, "magnetic_order": "none"}, "notes_on_the_results": {"notes": ["The free electrons' plasma energy is 3.10 eV (4.6 along a, 2.3 along b and 1.6 along c). The plasmon is given for light polarised along a, where the crystal conducts best. That polarisation's ε₁ first rises through zero at 2.88 eV, but with an ε₂ of 9.7 that is too damped to count as a plasmon. The lowest zero that is sharp, or has little loss, is the plasmon at 13.94 eV.", "For light polarised along a, the ε₂ of the transitions between bands is already over 1 at 0.3 eV, the lowest energy that is looked at, so no onset is given. A clear window, in which it stays under 1 just above the plasmon, is looked for only where the plasmon lies under 5 eV.", "At 633 nm, depending on the polarisation, it reflects 59% along a, 52% along b and 60% along c, a contrast of 8 points.", "The absorption of a small sphere of it in water has no strong, clear peak between 0.5 and 5 eV, but rises to 51 μm² per μm³ by 5 eV. The sphere's plasmon needs ε₁ near −3.5 and a small ε₂.", "From 0.3 eV, the lowest energy that is looked at, to 1.53 eV, ε₁ is negative for one polarisation and positive for another, and that is the widest of several such stretches. But to count as hyperbolic it has to be larger in size than ε₂ in both, and no such range is 0.05 eV wide. Within that stretch it comes nearest at 0.31 eV, where ε is −127 + 141i along a, −22 + 111i along b and 41 + 45i along c."]}, "run_times": {"this_property": ["r²SCAN single point with independent-particle optics (8 atoms, 378 k-points, 71 empty bands, k·p interpolation between the k-points): 43 min on 4 vCPUs (AMD EPYC)."]}}